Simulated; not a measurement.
{"formula": "Li2TaVSe4", "space_group": "P-6m2", "property": "relaxed structure and formation energy", "method": {"name": "r²SCAN", "program": "dft", "known_error": "On magnetic metals in our tests, it missed measured formation enthalpies by 0.08 eV per atom and volumes by 2% on average. Its competing phases and elements may have used any of our builds. Put on one zero, their energies agreed within 0.13 meV per atom in nine of ten, but about one magnetic run in fifty ended in another state."}, "notes": ["A learned potential took the relaxation's first steps, and DFT finished it. No distortion of lower symmetry was looked for, except any that an order of spins or orbitals brings, so the crystal may be unstable against one.", "The values with spin–orbit coupling rest on a further run, with no atom moved and the spins started along c. All the others leave it out.", "The hull is built from a list of measured and predicted phases of these elements, in the same method. Most of those were relaxed by a learned potential and then loosely by DFT, which in a few left the potential's cell as it was.", "In our tests the cohesive energies of 22 transition metals missed by 0.4 eV per atom on average, and a compound carries its elements' errors in proportion.", "The states at the Fermi level are averaged over about 0.1 eV.", "A label such as Se1 counts that element's sites, in the structure's order.", "The formation energy is relative to bcc Li, bcc Ta, bcc V and trigonal Se.", "Our list of phases has no other structure of this formula, so none was compared.", "Without a U, r²SCAN can turn an insulating sulfide or selenide with moments into a metal, as r²SCAN did GaV₄S₈ in our tests, though most such metals had no gap in HSE06 either.", "r²SCAN can give a metal moments that are too large, or that the real one lacks, and can choose the wrong order."], "caution": "Some of these results are doubtful; see the notes after them.", "structure": {"cell": {"a": 3.514, "c": 13.431}, "sites": [["Li", "2g", 0, 0, 0.254], ["Ta", "1a", 0, 0, 0], ["V", "1b", 0, 0, 0.5], ["Se", "2h", "1/3", "2/3", 0.1229], ["Se", "2i", "2/3", "1/3", 0.3834]], "relaxed_in": "r²SCAN", "before_relaxation": {"source": "a calculated one from the Open Quantum Materials Database", "space_group": "P-6m2", "cell": {"a": 3.467, "c": 13.511}, "sites": [["Li", "2g", 0, 0, 0.2537], ["Ta", "1a", 0, 0, 0], ["V", "1b", 0, 0, 0.5], ["Se", "2h", "1/3", "2/3", 0.1246], ["Se", "2i", "2/3", "1/3", 0.3858]]}}, "values": {"formation_energy_eV_per_atom": -1.132, "energy_above_hull_meV_per_atom": 45, "cohesive_energy_eV_per_atom": 4.37, "band_gap_eV": 0.0, "states_at_fermi_level_per_eV_per_atom": 0.16, "unenhanced_sommerfeld_coefficient_mJ_per_K2_per_mol_of_atoms": 0.37, "density_g_per_cm3": 6.49, "volume_Å3_per_atom": 17.95, "magnetic_order": "antiferromagnetic", "kind_of_order_is_decided_in_this_method": true, "net_moment_μB_per_formula_unit": 0.0, "formation_energy_with_spin_orbit_eV_per_atom": -1.129, "band_gap_with_spin_orbit_eV": 0.0, "states_at_fermi_level_with_spin_orbit_per_eV_per_atom": 0.14, "dimensions_of_bonding": 3, "is_polar": false, "nearest_neighbours_Å": {"V–Se": 2.56, "Ta–Se": 2.62, "Li–Se": 2.67}, "neighbours": {"Li": "6 Se (3 at 2.67 and 3 at 2.69 Å) [LiSe₆ octahedron, angles 82 to 98°]", "Ta": "6 Se at 2.62 Å, 2 Li at 3.41 Å and 6 Ta at 3.51 Å [TaSe₆ trigonal prism]", "V": "6 Se at 2.56 Å [VSe₆ trigonal prism]", "Se1": "3 Ta at 2.62 Å and 3 Li at 2.69 Å", "Se2": "3 V at 2.56 Å and 3 Li at 2.67 Å"}, "shortest_distances_of_other_pairs_Å": {"Li–V": 3.3, "Li–Li": 3.51, "V–V": 3.51}, "lowest_mixture_of_other_formulas": [{"formula": "Li2Ta3Se6", "space_group": "P6_322", "share_of_atoms": 0.458, "formation_energy_eV_per_atom": -1.123, "structure_is_by_analogy": true}, {"formula": "V3Se4", "space_group": "C2/m", "share_of_atoms": 0.292, "formation_energy_eV_per_atom": -1.047, "structure_is_from": "the Materials Project"}, {"formula": "Li2Se", "space_group": "Fm-3m", "share_of_atoms": 0.25, "formation_energy_eV_per_atom": -1.429, "structure_is_from": "the Materials Project"}], "energy_above_that_mixture_meV_per_atom": 45}, "notes_on_the_results": {"notes": ["Through its 6 Se, Li shares faces with 1 Ta and 1 V, edges with 6 Li, and corners with 6 Ta and 6 V. Through its 6 Se, Ta shares faces with 2 Li, edges with 6 Ta, and corners with 12 Li. Through its 6 Se, V shares faces with 2 Li, edges with 6 V, and corners with 12 Li.", "In its magnetic order, a distortion shifts atoms by up to 0.02 Å, which is averaged out in the structure that is given.", "It has no gap, as the valence and conduction bands overlap, by at least 0.22 eV.", "With spin–orbit coupling it has no gap, as the valence and conduction bands overlap by at least 0.17 eV. Without it there is none, as they overlap by at least 0.22 eV. The two overlaps come from different k-points, so a change in them needn't all be the coupling's."]}, "run_times": {"relaxation_and_ground_state": ["The learned potential PET-OMat, first guess at the structure, which DFT may not use (8 atoms): 8 s on 4 vCPUs (AMD EPYC).", "r²SCAN single point, 11 runs (8 atoms): from 9 s (363 k-points, light settings) to 42 s (784 k-points, spin-polarised) on 4 vCPUs (Intel Xeon), summing to 4.4 min.", "r²SCAN single point, 11 runs (spin-polarised): from 7 s (16 atoms, 128 k-points, light settings) to 1.8 min (32 atoms, 192 k-points) on 16 vCPUs, summing to 7.7 min.", "r²SCAN relaxation, 9 runs (spin-polarised): from 12 s (8 atoms, 363 k-points, 7 steps) to 4.7 min (32 atoms, 64 k-points, 7 steps) on 16 vCPUs, summing to 11 min.", "r²SCAN single point with band energies, 2 runs (32 atoms, 192 k-points, spin-polarised): 1.9 min (bands at 99 k-points) and 2.5 min (bands at 21 k-points) on 16 vCPUs.", "r²SCAN single point with density of states (32 atoms, 32 k-points, 256-point k-mesh for the density of states, spin-polarised): 34 s on 16 vCPUs (AMD EPYC).", "r²SCAN+SOC single point with density of states (32 atoms, 32 k-points, 256-point k-mesh for the density of states): 90 s on 16 vCPUs (AMD EPYC).", "r²SCAN+SOC single point with band energies (32 atoms, 32 k-points, bands at 12 k-points): 57 s on 16 vCPUs (AMD EPYC).", "Together these used 7.4 vCPU-hours."]}}